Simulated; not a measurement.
{"formula": "La2Zn3Ga5", "space_group": "P-4m2", "property": "orbital make-up of the electronic states", "method": {"name": "r²SCAN, with Löwdin's projections of the states", "program": "our DFT code", "known_error": "In our tests on 61 crystals, our DFT code and VASP agreed within 0.05 eV on a centre and 1 point on a share nine times in ten, but another choice of orbitals often changes a share by 10 to 60% of itself, and typically moves a centre by 0.1 eV, or by 0.3 for an early metal's d and 0.7 for a metal's p."}, "notes": ["Our DFT code projects the states on free atoms' orbitals, made orthogonal by Löwdin's method, and our own script averages over energy, so counts and shares are approximate.", "A shell's centre is the mean energy of the middle 80% of its filled states, over all its element's atoms, and its marks are the means around their 10% and 90% points. Its count includes its share of the bonds, so a formally empty shell has one too.", "In our tests against measurement (in arXiv:1505.05245 and arXiv:2007.11150), r²SCAN put the d states of Zn and Cd 1.6 to 3.2 eV too high.", "Energies are from the Fermi level, and states are counted down to −12 eV, or −17 for La 5d, Zn 3d, Ga 4s and Ga 4p. A shell may have gaps between its marks, so its centre is a mean and needn't be a level. Weight in a distant band can pull a mark far out, and the centre too.", "Densities of states are of both spins, and are converged to about 5%, except beside narrow peaks and in dips. Those at the Fermi level are averaged over about 0.1 eV, so beside a steep edge they take in its tail.", "The rest of the states lies in shells that aren't named, such as most elements' outer s, or in no orbital, as between the atoms. Most metals' empty p shells aren't projected on, so their neighbours' counts and shares take in part of that weight.", "The d shell of La is wide enough to take in part of the neighbours' states, so its weight in the filled states and at the Fermi level can be too high.", "The f shell of La is empty in the free atom, so its count is mixed in from other states, and its weight in the filled states and at the Fermi level depends much on the projection."], "values": {"filled_shells": {"La 5d": {"electrons_per_atom": 2.4, "centre_eV": -2.35, "lower_mark_eV": -7.0, "upper_mark_eV": -0.4}, "La 4f": {"electrons_per_atom": 0.2, "centre_eV": -1.58, "lower_mark_eV": -5.0, "upper_mark_eV": -0.2}, "Zn 3d": {"electrons_per_atom": 9.9, "centre_eV": -7.51, "lower_mark_eV": -7.9, "upper_mark_eV": -7.0}, "Ga 4s": {"electrons_per_atom": 1.1, "centre_eV": -6.66, "lower_mark_eV": -9.8, "upper_mark_eV": -2.5}, "Ga 4p": {"electrons_per_atom": 2.3, "centre_eV": -3.32, "lower_mark_eV": -7.9, "upper_mark_eV": -0.9}}, "states_at_the_fermi_level_per_eV_per_atom": 0.28, "mean_states_per_eV_per_atom_in_ranges_from_the_fermi_level": {"−1.5 to 0 eV": 0.41, "−0.3 to 0 eV": 0.29, "0 to 0.3 eV": 0.28, "0 to 1.5 eV": 0.41}, "shares_at_the_fermi_level_percent": {"Ga 4p": 35, "La 5d": 32, "Ga 4s": 9, "La 4f": 8, "Zn 3d": 1, "the rest": 16}, "states_at_the_fermi_level_per_eV_per_atom_of_its_element": {"La 5d": 0.44, "La 4f": 0.11, "Zn 3d": 0.01, "Ga 4s": 0.048, "Ga 4p": 0.19}}, "structure": {"cell": {"a": 4.342, "c": 10.449}, "sites": [["La", "2g", 0, 0.5, 0.2477], ["Zn", "1a", 0, 0, 0], ["Zn", "2g", 0, 0.5, 0.8738], ["Ga", "1b", 0.5, 0.5, 0], ["Ga", "1c", 0.5, 0.5, 0.5], ["Ga", "1d", 0, 0, 0.5], ["Ga", "2g", 0, 0.5, 0.6384]], "relaxed_in": "r²SCAN", "starting_structure": "a calculated one from the Alexandria database"}, "ground_state": {"method": "r²SCAN", "program": "our DFT code", "energy_above_hull_meV_per_atom": 30, "magnetic_order": "none"}, "notes_on_the_results": {"notes": ["Within 1.5 eV of the Fermi level the density of states, per eV and atom and averaged over about 0.1 eV, is highest (0.84) at the upper end of that range. Within 1.5 eV of the Fermi level it is lowest (0.17) at +0.40 eV.", "The remaining notes are on the crystal's structure and ground state.", "Another structure of this formula, one from Alexandria in space group Ibam, lies 30 meV per atom below the crystal."]}, "run_times": {"this_property": ["Our DFT code, r²SCAN single point with density of states (10 atoms, 256 k-points, 1,575-point k-mesh for the density of states): 28 s on 16 vCPUs (AMD EPYC)."]}}